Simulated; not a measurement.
{"formula": "La3Zn2", "space_group": "P4/mmm", "property": "Bader charges", "method": {"name": "r²SCAN, with Bader's analysis of the density", "program": "our DFT code", "known_error": "In our tests on over 100 crystals, our DFT code's and VASP's mean charges of an element differed by 0.01 e in the median, and by about 0.3 e at most, in perchlorates, where our DFT code's match a calculation with all the electrons."}, "notes": ["Sites are numbered by element in the order of the structure's list, and are given only where an element's atoms differ by 0.05 e or more.", "A Bader charge is not an oxidation state: in a salt it's usually smaller, and in an alloy it also counts how the atoms share the space.", "Our own script averages the atoms' charges, and gives any maximum of the density on a bond between two like atoms of a non-metal or metalloid to those atoms.", "Electrons between the atoms, as in an electride, count as an atom's unless the density has a maximum there.", "The remaining notes are on the crystal's structure and ground state.", "r²SCAN can give a metal moments that are too large, or that the real one lacks, and can choose the wrong order."], "values": {"mean_charges_e": {"La": 0.77, "Zn": -1.15}, "charges_of_unlike_sites_e": {"La1": 1.11, "La2": -0.01, "La3": 1.11, "La4": 0.63, "Zn1": -1.12, "Zn2": -1.18}, "mean_basin_volumes_Å3": {"La": 29.3, "Zn": 27.4}}, "structure": {"cell": {"a": 3.764, "c": 20.156}, "sites": [["La", "1a", 0, 0, 0], ["La", "1d", 0.5, 0.5, 0.5], ["La", "2g", 0, 0, 0.1849], ["La", "2g", 0, 0, 0.3685], ["Zn", "2h", 0.5, 0.5, 0.0922], ["Zn", "2h", 0.5, 0.5, 0.2791]], "relaxed_in": "r²SCAN", "starting_structure": "a calculated one from the Alexandria database"}, "ground_state": {"method": "r²SCAN", "program": "our DFT code", "energy_above_hull_meV_per_atom": 6, "magnetic_order": "antiferromagnetic"}, "run_times": {"this_property": ["Our DFT code, r²SCAN single point with Bader charges, 2 runs (10 atoms, 507 k-points, spin-polarised): 1.9 to 3.0 min each on 16 vCPUs (AMD EPYC)."]}}